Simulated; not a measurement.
{"pair": "Zn–Sr", "atomic_numbers": [30, 38], "series": ["Short-range repulsion between Zn and another atom", "Short-range repulsion between Sr and another atom"], "about": "The energy of two neutral atoms as they're pushed together, over that of the separate atoms in the same method. It sets how an ion scatters and slows in plasma etching, sputtering and implantation. Each value is that of the lowest electronic state found with the nuclei at rest. A real collision can be too fast to stay in that state, and can eject electrons, and in a solid the neighbours change the last few eV.", "method": "All-electron calculations in PySCF, spin-unrestricted, with scalar relativity (spin-free X2C), Gaussian nuclei, density fitting and no spin–orbit coupling. The basis is Dyall's uncontracted all-electron triple-zeta one, to which we added even-tempered diffuse functions, and d and f functions in its gaps. It has no counterpoise correction. Of the functionals, r²SCAN is the main one, and only ωB97M-V has a term for dispersion.", "search": "At each distance r²SCAN searched the spins and the numbers of filled σ, π, δ and φ orbitals, in the like double-zeta basis, with real orbitals and the symmetry C2v. It moved one electron at a time, tried the neighbouring distances' configurations and orbitals, and tried opposite spins on the two atoms. The other methods ranked up to twelve of its configurations within 2 eV of its lowest, in that basis. Its own lowest few and each of theirs were then run in the triple-zeta basis, where each method gives its lowest. They all start from r²SCAN's orbitals, so they can miss a state that it puts higher or lacks, as where Hartree–Fock would part the two spins further, or slide into another of the same symmetry. No solution's stability was tested, so one may be a saddle point, and too high. For each free atom, up to eight within 2 eV were run in every method. A d-block atom was also run from every high-spin filling of its s and d orbitals, and of their hybrids. Under about 100 eV, Hartree–Fock then made a like search of its own for the pair, and gives the lower of its two results. MP2 and CCSD(T) weren't run on that search's states.", "correlated_methods": "CCSD(T) is unrestricted MP2 in the triple-zeta basis, plus the difference between CCSD(T) and MP2 in the double-zeta one, without its highest empty orbitals. For the pair it's the lowest over the configurations that are lowest in r²SCAN, ωB97M-V or MP2. A run with an amplitude over 0.6 has broken down, and isn't counted, for the pair or for an atom. CCSD(T) also needs the same Hartree–Fock determinant in both bases. So under 100 eV it isn't given where a jump in the difference between their MP2 correlation energies suggests otherwise, as at about 0.2% of points. MP2 and CCSD(T) correlate the outer 22 of the 68 electrons, and are given only at distances where a gap still lies between those and the rest. In MP2 tests of four heavy pairs that freeze shallow shells, that raised the repulsion by up to 4% at 20 to 110 eV, and by up to 16% at a few eV.", "formulas": "ZBL, Kr–C and Molière aren't calculations of this pair. They're the general screened Coulomb formulas that simulators of sputtering and implantation use, with the last two on Firsov's screening length, as in SDTrimSP's manual (Mutzke et al., report IPP 2019-02).", "numerical_checks": "A sample of 89 pairs was searched again, about twice as widely. Atoms with open d shells are the hardest to search, and there is one such atom in 39 of those pairs, and two in 14. Of the sample's 1845 distances, the second search was over 0.05 eV lower at 5 (at worst by 0.08 eV, for Mg–La at 2.2 Å, or 4% of its energy of 2.11 eV), and the first at 4 (at worst by 0.12 eV, for Br–Zr at 2 Å, or 7.1% of its energy of -1.67 eV). At 24 test geometries of 12 pairs, a much finer grid, exact integrals on the same density, and dropping fewer nearly dependent functions each moved r²SCAN's repulsion by at most 0.004 eV, and at most 0.7%.", "lab_check": "This sort of pair hasn't been checked against measurements, which we have only for pairs of noble gases. Pairs of noble gases missed our check against 26 curves of 14 pairs, which were fitted to the scattering of fast beams between 1954 and 1974, and mostly come from one review (Leonas, Sov. Phys. Usp. 15, 266 (1973)). At the middles of those curves, from 0.4 to 78 eV, r²SCAN's closest approach is off by a mean 5.4% (the mark was 5%, the signed mean is +3.7% and the worst 13%), CCSD(T)'s by 5.4% and the ZBL formula's by 9.7%. In its changes between pairs, of a mean 0.61 Å, r²SCAN is off by 21% (the mark was a third), with the right sign in 219 of the 222 over 0.1 Å.", "doubts": ["Some of these results are doubtful; see the notes after them."], "free_atoms_in_r²SCAN": {"Zn": {"spin": 0, "highest_filled_level_eV": -6.22}, "Sr": {"spin": 0, "highest_filled_level_eV": -3.58}}, "energies_eV": [{"distance_Å": 0.25, "r²SCAN": 11531.1, "LDA": 11508.4, "PBE0": 11524.9, "ωB97M-V": 11531.2, "Hartree–Fock": 11535.2, "ZBL": 11639.0, "Kr–C": 11398.1, "Molière": 11445.3}, {"distance_Å": 0.3, "r²SCAN": 7444.6, "LDA": 7427.7, "PBE0": 7440.2, "ωB97M-V": 7445.2, "Hartree–Fock": 7448.7, "ZBL": 7524.2, "Kr–C": 7413.1, "Molière": 7720.7}, {"distance_Å": 0.35, "r²SCAN": 4972.2, "LDA": 4959.5, "PBE0": 4969.5, "ωB97M-V": 4973.4, "Hartree–Fock": 4975.4, "ZBL": 5078.8, "Kr–C": 5021.8, "Molière": 5449.6}, {"distance_Å": 0.4, "r²SCAN": 3474.4, "LDA": 3463.2, "PBE0": 3473.5, "ωB97M-V": 3476.5, "Hartree–Fock": 3483.5, "MP2": 3479.5, "CCSD(T)": 3480.8, "ZBL": 3545.8, "Kr–C": 3509.6, "Molière": 3970.7}, {"distance_Å": 0.45, "r²SCAN": 2480.9, "LDA": 2470.9, "PBE0": 2479.5, "ωB97M-V": 2482.5, "Hartree–Fock": 2487.3, "MP2": 2485.8, "CCSD(T)": 2485.9, "ZBL": 2543.5, "Kr–C": 2515.0, "Molière": 2959.9}, {"distance_Å": 0.5, "r²SCAN": 1812.2, "LDA": 1803.8, "PBE0": 1810.7, "ωB97M-V": 1813.4, "Hartree–Fock": 1816.1, "MP2": 1816.0, "CCSD(T)": 1815.7, "ZBL": 1865.4, "Kr–C": 1840.0, "Molière": 2243.9}, {"distance_Å": 0.6, "r²SCAN": 1031.0, "LDA": 1025.7, "PBE0": 1031.2, "ωB97M-V": 1033.5, "Hartree–Fock": 1036.3, "MP2": 1035.6, "CCSD(T)": 1035.3, "ZBL": 1056.8, "Kr–C": 1035.7, "Molière": 1336.4}, {"distance_Å": 0.7, "r²SCAN": 568.1, "LDA": 564.7, "PBE0": 568.2, "ωB97M-V": 569.8, "Hartree–Fock": 570.2, "MP2": 569.0, "CCSD(T)": 569.1, "ZBL": 630.9, "Kr–C": 614.1, "Molière": 822.2}, {"distance_Å": 0.8, "r²SCAN": 327.1, "LDA": 324.9, "PBE0": 327.6, "ωB97M-V": 328.9, "Hartree–Fock": 329.1, "MP2": 327.6, "CCSD(T)": 327.9, "ZBL": 391.5, "Kr–C": 378.6, "Molière": 517.3}, {"distance_Å": 0.9, "r²SCAN": 199.4, "LDA": 197.8, "PBE0": 200.0, "ωB97M-V": 201.0, "Hartree–Fock": 201.7, "MP2": 199.8, "CCSD(T)": 200.2, "ZBL": 250.4, "Kr–C": 240.3, "Molière": 330.8}, {"distance_Å": 1.0, "r²SCAN": 127.1, "LDA": 125.8, "PBE0": 127.8, "ωB97M-V": 128.7, "Hartree–Fock": 129.8, "MP2": 127.5, "CCSD(T)": 128.1, "ZBL": 164.2, "Kr–C": 156.0, "Molière": 214.2}, {"distance_Å": 1.1, "r²SCAN": 83.35, "LDA": 82.24, "PBE0": 84.11, "ωB97M-V": 84.88, "Hartree–Fock": 86.4, "MP2": 83.78, "CCSD(T)": 84.51, "ZBL": 109.9, "Kr–C": 103.0, "Molière": 140.2}, {"distance_Å": 1.2, "r²SCAN": 55.63, "LDA": 54.7, "PBE0": 56.42, "ωB97M-V": 57.11, "Hartree–Fock": 58.87, "MP2": 56.25, "CCSD(T)": 56.91, "ZBL": 75.02, "Kr–C": 68.89, "Molière": 92.47}, {"distance_Å": 1.3, "r²SCAN": 37.66, "LDA": 36.89, "PBE0": 38.47, "ωB97M-V": 39.09, "Hartree–Fock": 40.86, "MP2": 38.65, "CCSD(T)": 39.04, "ZBL": 52.07, "Kr–C": 46.55, "Molière": 61.43}, {"distance_Å": 1.4, "r²SCAN": 25.92, "LDA": 25.29, "PBE0": 26.72, "ωB97M-V": 27.29, "Hartree–Fock": 28.94, "MP2": 27.09, "CCSD(T)": 27.34, "ZBL": 36.7, "Kr–C": 31.72, "Molière": 41.05}, {"distance_Å": 1.5, "r²SCAN": 18.19, "LDA": 17.7, "PBE0": 18.97, "ωB97M-V": 19.5, "Hartree–Fock": 20.99, "MP2": 19.52, "CCSD(T)": 19.63, "ZBL": 26.24, "Kr–C": 21.76, "Molière": 27.58}, {"distance_Å": 1.6, "r²SCAN": 13.05, "LDA": 12.69, "PBE0": 13.8, "ωB97M-V": 14.31, "Hartree–Fock": 15.63, "MP2": 14.45, "CCSD(T)": 14.5, "ZBL": 19.01, "Kr–C": 15.0, "Molière": 18.61}, {"distance_Å": 1.8, "r²SCAN": 7.18, "LDA": 7.015, "PBE0": 7.858, "ωB97M-V": 8.335, "Hartree–Fock": 9.378, "MP2": 8.329, "CCSD(T)": 8.58, "ZBL": 10.33, "Kr–C": 7.232, "Molière": 8.567}, {"distance_Å": 2.0, "r²SCAN": 4.237, "LDA": 4.028, "PBE0": 4.746, "ωB97M-V": 5.149, "Hartree–Fock": 5.78, "MP2": 5.054, "CCSD(T)": 5.247, "ZBL": 5.838, "Kr–C": 3.534, "Molière": 3.994}, {"distance_Å": 2.2, "r²SCAN": 2.428, "LDA": 2.345, "PBE0": 2.869, "ωB97M-V": 3.252, "Hartree–Fock": 3.625, "MP2": 3.167, "CCSD(T)": 3.331, "ZBL": 3.405, "Kr–C": 1.745, "Molière": 1.881}, {"distance_Å": 2.4, "r²SCAN": 1.413, "LDA": 1.395, "PBE0": 1.804, "ωB97M-V": 2.096, "Hartree–Fock": 2.317, "MP2": 1.985, "CCSD(T)": 2.098, "ZBL": 2.035, "Kr–C": 0.869, "Molière": 0.893}, {"distance_Å": 2.6, "r²SCAN": 0.879, "LDA": 0.637, "PBE0": 1.096, "ωB97M-V": 1.216, "Hartree–Fock": 1.549, "MP2": 1.128, "CCSD(T)": 1.22, "ZBL": 1.24, "Kr–C": 0.436, "Molière": 0.427}, {"distance_Å": 2.8, "r²SCAN": 0.458, "LDA": 0.194, "PBE0": 0.561, "ωB97M-V": 0.674, "Hartree–Fock": 1.135, "MP2": 0.608, "CCSD(T)": 0.681, "ZBL": 0.766, "Kr–C": 0.22, "Molière": 0.205}, {"distance_Å": 3.0, "r²SCAN": 0.161, "LDA": -0.049, "PBE0": 0.245, "ωB97M-V": 0.349, "Hartree–Fock": 0.752, "MP2": 0.3, "CCSD(T)": 0.36, "ZBL": 0.479, "Kr–C": 0.112, "Molière": 0.099}, {"distance_Å": 3.25, "r²SCAN": -0.026, "LDA": -0.189, "PBE0": 0.035, "ωB97M-V": 0.125, "Hartree–Fock": 0.435, "MP2": 0.095, "CCSD(T)": 0.142, "ZBL": 0.27, "Kr–C": 0.048, "Molière": 0.04}, {"distance_Å": 3.5, "r²SCAN": -0.1, "LDA": -0.23, "PBE0": -0.058, "ωB97M-V": 0.015, "Hartree–Fock": 0.263, "MP2": -0.001, "CCSD(T)": 0.037, "ZBL": 0.153, "Kr–C": 0.021, "Molière": 0.016}], "closest_approach": {"about": "The turning point of a head-on collision with that energy in the centre-of-mass frame, by interpolating each method's energies.", "values": [{"energy_eV": 1, "distance_Å": {"r²SCAN": 2.549, "LDA": 2.494, "PBE0": 2.631, "ωB97M-V": 2.668, "Hartree–Fock": 2.866, "MP2": 2.641, "CCSD(T)": 2.67, "ZBL": 2.689, "Kr–C": 2.36, "Molière": 2.369}, "formulas'_errors_in_%_of_r²SCAN's_distance": {"ZBL": 5.5, "Kr–C": -7.4, "Molière": -7.0}, "of_the_methods_but_Hartree–Fock": {"spread_in_%_of_r²SCAN's_distance": 6.9, "against_ZBL": "all stop the atoms closer together"}}, {"energy_eV": 3, "distance_Å": {"r²SCAN": 2.124, "LDA": 2.108, "PBE0": 2.182, "ωB97M-V": 2.237, "Hartree–Fock": 2.283, "MP2": 2.224, "CCSD(T)": 2.246, "ZBL": 2.248, "Kr–C": 2.046, "Molière": 2.076}, "formulas'_errors_in_%_of_r²SCAN's_distance": {"ZBL": 5.9, "Kr–C": -3.7, "Molière": -2.3}, "of_the_methods_but_Hartree–Fock": {"spread_in_%_of_r²SCAN's_distance": 6.5, "against_ZBL": "all stop the atoms closer together"}}, {"energy_eV": 10, "distance_Å": {"r²SCAN": 1.686, "LDA": 1.678, "PBE0": 1.711, "ωB97M-V": 1.73, "Hartree–Fock": 1.774, "MP2": 1.731, "CCSD(T)": 1.74, "ZBL": 1.811, "Kr–C": 1.711, "Molière": 1.76}, "formulas'_errors_in_%_of_r²SCAN's_distance": {"ZBL": 7.4, "Kr–C": 1.5, "Molière": 4.4}, "of_the_methods_but_Hartree–Fock": {"spread_in_%_of_r²SCAN's_distance": 3.7, "against_ZBL": "all stop the atoms closer together"}}, {"energy_eV": 30, "distance_Å": {"r²SCAN": 1.36, "LDA": 1.354, "PBE0": 1.368, "ωB97M-V": 1.373, "Hartree–Fock": 1.389, "MP2": 1.371, "CCSD(T)": 1.373, "ZBL": 1.46, "Kr–C": 1.415, "Molière": 1.479}, "formulas'_errors_in_%_of_r²SCAN's_distance": {"ZBL": 7.3, "Kr–C": 4.0, "Molière": 8.7}, "of_the_methods_but_Hartree–Fock": {"spread_in_%_of_r²SCAN's_distance": 1.4, "against_ZBL": "all stop the atoms closer together"}}, {"energy_eV": 100, "distance_Å": {"r²SCAN": 1.056, "LDA": 1.053, "PBE0": 1.058, "ωB97M-V": 1.06, "Hartree–Fock": 1.063, "MP2": 1.057, "CCSD(T)": 1.059, "ZBL": 1.124, "Kr–C": 1.107, "Molière": 1.181}, "formulas'_errors_in_%_of_r²SCAN's_distance": {"ZBL": 6.5, "Kr–C": 4.8, "Molière": 11.8}, "of_the_methods_but_Hartree–Fock": {"spread_in_%_of_r²SCAN's_distance": 0.6, "against_ZBL": "all stop the atoms closer together"}}, {"energy_eV": 300, "distance_Å": {"r²SCAN": 0.817, "LDA": 0.815, "PBE0": 0.817, "ωB97M-V": 0.818, "Hartree–Fock": 0.818, "MP2": 0.817, "CCSD(T)": 0.817, "ZBL": 0.859, "Kr–C": 0.851, "Molière": 0.922}, "formulas'_errors_in_%_of_r²SCAN's_distance": {"ZBL": 5.2, "Kr–C": 4.1, "Molière": 12.9}, "of_the_methods_but_Hartree–Fock": {"spread_in_%_of_r²SCAN's_distance": 0.3, "against_ZBL": "all stop the atoms closer together"}}, {"energy_eV": 1000, "distance_Å": {"r²SCAN": 0.605, "LDA": 0.604, "PBE0": 0.605, "ωB97M-V": 0.606, "Hartree–Fock": 0.606, "MP2": 0.606, "CCSD(T)": 0.606, "ZBL": 0.61, "Kr–C": 0.606, "Molière": 0.659}, "formulas'_errors_in_%_of_r²SCAN's_distance": {"ZBL": 0.8, "Kr–C": 0.2, "Molière": 8.9}, "of_the_methods_but_Hartree–Fock": {"spread_in_%_of_r²SCAN's_distance": 0.3, "against_ZBL": "all stop the atoms closer together"}}, {"energy_eV": 3000, "distance_Å": {"r²SCAN": 0.4214, "LDA": 0.4209, "PBE0": 0.4213, "ωB97M-V": 0.4215, "Hartree–Fock": 0.4218, "MP2": 0.4216, "CCSD(T)": 0.4216, "ZBL": 0.4247, "Kr–C": 0.4231, "Molière": 0.4476}, "formulas'_errors_in_%_of_r²SCAN's_distance": {"ZBL": 0.8, "Kr–C": 0.4, "Molière": 6.2}, "of_the_methods_but_Hartree–Fock": {"spread_in_%_of_r²SCAN's_distance": 0.2, "against_ZBL": "all stop the atoms closer together"}}]}, "momentum_transfer_cross_section": {"about": "The classical scattering integral of 1 − cos θ over the impact area, at that energy in the centre-of-mass frame, by our own quadrature. A calculated curve counts only where it's positive, so the pair's attraction is left out. The nuclear stopping is the energy that the moving atom loses to one at rest, integrated over the impact area, and so is that area times half its loss in a head-on collision. It's for the elements' mean masses, and leaves out electronic stopping.", "values": [{"energy_eV": 100, "area_Å²": {"r²SCAN": 4.08, "LDA": 4.05, "PBE0": 4.1, "ωB97M-V": 4.11, "Hartree–Fock": 4.16, "MP2": 4.09, "CCSD(T)": 4.11, "ZBL": 4.65, "Kr–C": 4.48, "Molière": 5.03}, "formulas'_errors_in_%_of_r²SCAN's_area": {"ZBL": 14.0, "Kr–C": 10.0, "Molière": 23.3}, "nuclear_stopping": {"Zn on Sr": {"energy_in_the_laboratory_eV": 175, "eV_Å²": {"r²SCAN": 349.0, "ZBL": 398.0}}, "Sr on Zn": {"energy_in_the_laboratory_eV": 234, "eV_Å²": {"r²SCAN": 467.0, "ZBL": 533.0}}}}, {"energy_eV": 300, "area_Å²": {"r²SCAN": 2.48, "LDA": 2.47, "PBE0": 2.49, "ωB97M-V": 2.49, "Hartree–Fock": 2.49, "MP2": 2.48, "CCSD(T)": 2.49, "ZBL": 2.79, "Kr–C": 2.73, "Molière": 3.18}, "formulas'_errors_in_%_of_r²SCAN's_area": {"ZBL": 12.2, "Kr–C": 10.0, "Molière": 27.8}, "nuclear_stopping": {"Zn on Sr": {"energy_in_the_laboratory_eV": 524, "eV_Å²": {"r²SCAN": 637.0, "ZBL": 715.0}}, "Sr on Zn": {"energy_in_the_laboratory_eV": 702, "eV_Å²": {"r²SCAN": 854.0, "ZBL": 958.0}}}}, {"energy_eV": 1000, "area_Å²": {"r²SCAN": 1.39, "LDA": 1.38, "PBE0": 1.39, "ωB97M-V": 1.39, "Hartree–Fock": 1.39, "MP2": 1.39, "CCSD(T)": 1.39, "ZBL": 1.46, "Kr–C": 1.44, "Molière": 1.71}, "formulas'_errors_in_%_of_r²SCAN's_area": {"ZBL": 5.5, "Kr–C": 4.1, "Molière": 23.6}, "nuclear_stopping": {"Zn on Sr": {"energy_in_the_laboratory_eV": 1746, "eV_Å²": {"r²SCAN": 1190.0, "ZBL": 1250.0}}, "Sr on Zn": {"energy_in_the_laboratory_eV": 2340, "eV_Å²": {"r²SCAN": 1590.0, "ZBL": 1680.0}}}}, {"energy_eV": 3000, "area_Å²": {"r²SCAN": 0.73, "LDA": 0.728, "PBE0": 0.73, "ωB97M-V": 0.73, "Hartree–Fock": 0.731, "MP2": 0.731, "CCSD(T)": 0.731, "ZBL": 0.742, "Kr–C": 0.736, "Molière": 0.851}, "formulas'_errors_in_%_of_r²SCAN's_area": {"ZBL": 1.6, "Kr–C": 0.7, "Molière": 16.5}, "nuclear_stopping": {"Zn on Sr": {"energy_in_the_laboratory_eV": 5239, "eV_Å²": {"r²SCAN": 1870.0, "ZBL": 1900.0}}, "Sr on Zn": {"energy_in_the_laboratory_eV": 7020, "eV_Å²": {"r²SCAN": 2510.0, "ZBL": 2550.0}}}}]}, "electronic_states": {"about": "In r²SCAN. The screening is the energy as a share of the bare nuclei's repulsion. The spin is the excess of electrons with one spin over those with the other, or 2S. Where S² is well over S(S + 1), the determinant mixes several spin states, and its spin needn't be the true ground state's. Other methods' spins are given where their lowest configuration's differs. A dipole is positive if the second atom's end is. The next configuration's energy is over the lowest's, and is given only where one that was run lies within 1 eV. It has to differ in its numbers of σ, π, δ or φ electrons, or of doubly filled orbitals.", "values": [{"distance_Å": 0.25, "screening": 0.176, "electrons": "27 σ, 29 π, 12 δ", "spin": 2, "S²": 2.0, "highest_filled_level_eV": -3.63, "dipole_D": -0.7, "spin_in_other_methods": {"LDA": 0, "PBE0": 0, "ωB97M-V": 0}, "next_configuration_eV": 0.25, "starts_tried": 11}, {"distance_Å": 0.3, "screening": 0.136, "electrons": "28 σ, 28 π, 12 δ", "spin": 0, "S²": 0.0, "highest_filled_level_eV": -3.91, "dipole_D": 7.42, "starts_tried": 11}, {"distance_Å": 0.35, "screening": 0.106, "electrons": "28 σ, 28 π, 12 δ", "spin": 0, "S²": 0.0, "highest_filled_level_eV": -4.69, "dipole_D": 6.97, "starts_tried": 11}, {"distance_Å": 0.4, "screening": 0.0847, "electrons": "28 σ, 28 π, 12 δ", "spin": 0, "S²": 0.0, "highest_filled_level_eV": -6.15, "dipole_D": 4.31, "starts_tried": 6}, {"distance_Å": 0.45, "screening": 0.068, "electrons": "28 σ, 28 π, 12 δ", "spin": 0, "S²": 0.0, "highest_filled_level_eV": -4.17, "dipole_D": 2.14, "starts_tried": 14}, {"distance_Å": 0.5, "screening": 0.0552, "electrons": "28 σ, 28 π, 12 δ", "spin": 0, "S²": 0.0, "highest_filled_level_eV": -3.15, "dipole_D": 1.58, "next_configuration_eV": 0.48, "starts_tried": 20}, {"distance_Å": 0.6, "screening": 0.0377, "electrons": "29 σ, 30 π, 9 δ", "spin": 4, "S²": 6.01, "highest_filled_level_eV": -3.51, "dipole_D": 3.85, "next_configuration_eV": 0.15, "starts_tried": 27}, {"distance_Å": 0.7, "screening": 0.0242, "electrons": "30 σ, 30 π, 8 δ", "spin": 2, "S²": 2.02, "highest_filled_level_eV": -3.34, "dipole_D": 4.46, "next_configuration_eV": 0.6, "starts_tried": 20}, {"distance_Å": 0.8, "screening": 0.0159, "electrons": "30 σ, 30 π, 8 δ", "spin": 2, "S²": 2.01, "highest_filled_level_eV": -3.28, "dipole_D": 5.18, "next_configuration_eV": 0.99, "starts_tried": 18}, {"distance_Å": 0.9, "screening": 0.0109, "electrons": "30 σ, 30 π, 8 δ", "spin": 2, "S²": 2.01, "highest_filled_level_eV": -3.3, "dipole_D": 5.83, "starts_tried": 16}, {"distance_Å": 1.0, "screening": 0.00774, "electrons": "30 σ, 30 π, 8 δ", "spin": 2, "S²": 2.01, "highest_filled_level_eV": -3.33, "dipole_D": 6.33, "starts_tried": 16}, {"distance_Å": 1.1, "screening": 0.00559, "electrons": "30 σ, 30 π, 8 δ", "spin": 2, "S²": 2.01, "highest_filled_level_eV": -3.34, "dipole_D": 6.7, "starts_tried": 17}, {"distance_Å": 1.2, "screening": 0.00407, "electrons": "30 σ, 30 π, 8 δ", "spin": 2, "S²": 2.01, "highest_filled_level_eV": -3.31, "dipole_D": 6.97, "starts_tried": 17}, {"distance_Å": 1.3, "screening": 0.00298, "electrons": "30 σ, 30 π, 8 δ", "spin": 2, "S²": 2.01, "highest_filled_level_eV": -3.26, "dipole_D": 7.15, "starts_tried": 17}, {"distance_Å": 1.4, "screening": 0.00221, "electrons": "30 σ, 30 π, 8 δ", "spin": 2, "S²": 2.01, "highest_filled_level_eV": -3.17, "dipole_D": 7.29, "next_configuration_eV": 0.92, "starts_tried": 17}, {"distance_Å": 1.5, "screening": 0.00166, "electrons": "30 σ, 30 π, 8 δ", "spin": 2, "S²": 2.01, "highest_filled_level_eV": -3.07, "dipole_D": 7.42, "next_configuration_eV": 0.78, "starts_tried": 17}, {"distance_Å": 1.6, "screening": 0.00127, "electrons": "30 σ, 30 π, 8 δ", "spin": 2, "S²": 2.01, "highest_filled_level_eV": -2.95, "dipole_D": 7.56, "next_configuration_eV": 0.63, "starts_tried": 17}, {"distance_Å": 1.8, "screening": 0.000787, "electrons": "30 σ, 30 π, 8 δ", "spin": 2, "S²": 2.02, "highest_filled_level_eV": -2.68, "dipole_D": 7.89, "next_configuration_eV": 0.29, "starts_tried": 16}, {"distance_Å": 2.0, "screening": 0.000516, "electrons": "31 σ, 29 π, 8 δ", "spin": 2, "S²": 2.01, "highest_filled_level_eV": -3.21, "dipole_D": 1.72, "next_configuration_eV": 0.05, "starts_tried": 19}, {"distance_Å": 2.2, "screening": 0.000325, "electrons": "31 σ, 29 π, 8 δ", "spin": 2, "S²": 2.01, "highest_filled_level_eV": -3.15, "dipole_D": 1.87, "next_configuration_eV": 0.39, "starts_tried": 17}, {"distance_Å": 2.4, "screening": 0.000207, "electrons": "31 σ, 29 π, 8 δ", "spin": 2, "S²": 2.01, "highest_filled_level_eV": -2.93, "dipole_D": 2.21, "spin_in_other_methods": {"LDA": 0, "ωB97M-V": 0, "MP2": 0, "CCSD(T)": 0}, "next_configuration_eV": 0.4, "starts_tried": 18}, {"distance_Å": 2.6, "screening": 0.000139, "electrons": "31 σ, 29 π, 8 δ", "spin": 2, "S²": 2.01, "highest_filled_level_eV": -2.74, "dipole_D": 2.65, "spin_in_other_methods": {"LDA": 0, "PBE0": 0, "ωB97M-V": 0, "MP2": 0, "CCSD(T)": 0}, "next_configuration_eV": 0.09, "starts_tried": 18}, {"distance_Å": 2.8, "screening": 7.81e-05, "electrons": "32 σ, 28 π, 8 δ", "spin": 0, "S²": 0.0, "highest_filled_level_eV": -3.22, "dipole_D": -0.99, "spin_in_other_methods": {"Hartree–Fock": 2}, "next_configuration_eV": 0.18, "starts_tried": 15}, {"distance_Å": 3.0, "screening": 2.95e-05, "electrons": "32 σ, 28 π, 8 δ", "spin": 0, "S²": 0.0, "highest_filled_level_eV": -3.28, "dipole_D": -0.65, "next_configuration_eV": 0.42, "starts_tried": 12}, {"distance_Å": 3.25, "screening": -5.18e-06, "electrons": "32 σ, 28 π, 8 δ", "spin": 0, "S²": 0.0, "highest_filled_level_eV": -3.36, "dipole_D": -0.3, "next_configuration_eV": 0.67, "starts_tried": 12}, {"distance_Å": 3.5, "screening": -2.13e-05, "electrons": "32 σ, 28 π, 8 δ", "spin": 0, "S²": 0.0, "highest_filled_level_eV": -3.43, "dipole_D": -0.03, "next_configuration_eV": 0.88, "starts_tried": 11}]}, "convergence_with_the_basis": [{"distance_Å": 0.4, "r²SCAN_eV": {"double_zeta": 3518.0, "triple_zeta": 3474.4, "quadruple_zeta": 3471.9}, "triple_over_quadruple_in_%": 0.1}, {"distance_Å": 0.8, "r²SCAN_eV": {"double_zeta": 329.6, "triple_zeta": 327.1, "quadruple_zeta": 326.6}, "triple_over_quadruple_in_%": 0.2}, {"distance_Å": 1.4, "r²SCAN_eV": {"double_zeta": 26.3, "triple_zeta": 25.92, "quadruple_zeta": 25.83}, "triple_over_quadruple_in_%": 0.3}, {"distance_Å": 2.2, "r²SCAN_eV": {"double_zeta": 2.458, "triple_zeta": 2.428, "quadruple_zeta": 2.402}, "triple_over_quadruple_in_%": 1.1}], "against_VASP": {"about": "How close VASP's PAW files can come. These are other runs than those above: r²SCAN without spin and with Fermi smearing of 0.3 eV, for the pair and its atoms, so that both codes treat spin and occupations alike. The values are free energies. VASP had its PBE-made files, a cubic box of 11 Å and the stated cutoff. Its error is against PySCF with all electrons, and includes those of its frozen cores, its overlapping spheres, its cutoff and its box, and that of PySCF's basis. The box's reached 3.5% in tests with Cs, at 3 eV. VASP's error is given as a percentage only where the all-electron repulsion is over 3 eV. A null is a run that didn't converge or finish, as VASP's may not where its spheres overlap far.", "values": [{"distance_Å": 0.9, "all_electrons_eV": 199.6, "VASP_eV": {"Zn and Sr_sv at 400 eV": 253.5, "Zn_sv_GW and Sr_sv_GW at 900 eV": 297.9}, "error_in_%": {"Zn and Sr_sv at 400 eV": 27.0, "Zn_sv_GW and Sr_sv_GW at 900 eV": 49.3}}, {"distance_Å": 1.0, "all_electrons_eV": 127.2, "VASP_eV": {"Zn and Sr_sv at 400 eV": 162.2, "Zn_sv_GW and Sr_sv_GW at 900 eV": 184.3}, "error_in_%": {"Zn and Sr_sv at 400 eV": 27.5, "Zn_sv_GW and Sr_sv_GW at 900 eV": 44.9}}, {"distance_Å": 1.1, "all_electrons_eV": 83.48, "VASP_eV": {"Zn and Sr_sv at 400 eV": 105.6, "Zn_sv_GW and Sr_sv_GW at 900 eV": 112.1}, "error_in_%": {"Zn and Sr_sv at 400 eV": 26.5, "Zn_sv_GW and Sr_sv_GW at 900 eV": 34.3}}, {"distance_Å": 1.2, "all_electrons_eV": 55.74, "VASP_eV": {"Zn and Sr_sv at 400 eV": 69.96, "Zn_sv_GW and Sr_sv_GW at 900 eV": 68.12}, "error_in_%": {"Zn and Sr_sv at 400 eV": 25.5, "Zn_sv_GW and Sr_sv_GW at 900 eV": 22.2}}, {"distance_Å": 1.3, "all_electrons_eV": 37.73, "VASP_eV": {"Zn and Sr_sv at 400 eV": 46.64, "Zn_sv_GW and Sr_sv_GW at 900 eV": 42.31}, "error_in_%": {"Zn and Sr_sv at 400 eV": 23.6, "Zn_sv_GW and Sr_sv_GW at 900 eV": 12.1}}, {"distance_Å": 1.4, "all_electrons_eV": 25.94, "VASP_eV": {"Zn and Sr_sv at 400 eV": 31.16, "Zn_sv_GW and Sr_sv_GW at 900 eV": 27.34}, "error_in_%": {"Zn and Sr_sv at 400 eV": 20.1, "Zn_sv_GW and Sr_sv_GW at 900 eV": 5.4}}, {"distance_Å": 1.5, "all_electrons_eV": 18.17, "VASP_eV": {"Zn and Sr_sv at 400 eV": 21.03, "Zn_sv_GW and Sr_sv_GW at 900 eV": 18.49}, "error_in_%": {"Zn and Sr_sv at 400 eV": 15.8, "Zn_sv_GW and Sr_sv_GW at 900 eV": 1.8}}, {"distance_Å": 1.6, "all_electrons_eV": 12.97, "VASP_eV": {"Zn and Sr_sv at 400 eV": 14.49, "Zn_sv_GW and Sr_sv_GW at 900 eV": 13.02}, "error_in_%": {"Zn and Sr_sv at 400 eV": 11.7, "Zn_sv_GW and Sr_sv_GW at 900 eV": 0.3}}, {"distance_Å": 1.8, "all_electrons_eV": 6.962, "VASP_eV": {"Zn and Sr_sv at 400 eV": 7.429, "Zn_sv_GW and Sr_sv_GW at 900 eV": 6.978}, "error_in_%": {"Zn and Sr_sv at 400 eV": 6.7, "Zn_sv_GW and Sr_sv_GW at 900 eV": 0.2}}, {"distance_Å": 2.0, "all_electrons_eV": 3.866, "VASP_eV": {"Zn and Sr_sv at 400 eV": 4.042, "Zn_sv_GW and Sr_sv_GW at 900 eV": 3.892}, "error_in_%": {"Zn and Sr_sv at 400 eV": 4.5, "Zn_sv_GW and Sr_sv_GW at 900 eV": 0.7}}, {"distance_Å": 2.2, "all_electrons_eV": 2.126, "VASP_eV": {"Zn and Sr_sv at 400 eV": 2.197, "Zn_sv_GW and Sr_sv_GW at 900 eV": 2.148}}]}, "notes_on_the_results": {"doubts": ["At 1.3, 1.4, 1.5, 1.6 Å a coupled-cluster amplitude is over 0.25, so one determinant describes the pair poorly, and MP2 and CCSD(T) are less sure there."]}, "run_times": ["a free atom's levels in PySCF, in r²SCAN and then Hartree–Fock, to choose its frozen core, 2 runs (1 atoms): 3 s each on 16 vCPUs (AMD EPYC).", "all-electron runs of a free atom in PySCF: a search of its configurations in r²SCAN, and then LDA, PBE0, ωB97M-V, Hartree–Fock, MP2 and CCSD(T), 2 runs (1 atoms): 11 to 34 s each on 16 vCPUs (AMD EPYC).", "all-electron runs of the pair at each distance in PySCF: a search of its configurations in r²SCAN, and then LDA, PBE0, ωB97M-V, Hartree–Fock, MP2 and CCSD(T) (2 atoms): 4,333 s on 32 vCPUs (AMD EPYC).", "a search of the pair's configurations, in all-electron Hartree–Fock in PySCF (2 atoms): 2,223 s on 16 vCPUs (AMD EPYC).", "all-electron r²SCAN single points without spin in PySCF, of the pair and its atoms (2 atoms): 98 s on 16 vCPUs (AMD EPYC)."]}